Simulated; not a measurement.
{"formula": "ZrGeTe3", "space_group": "Pnma", "property": "electric field gradients and quadrupole couplings", "method": {"name": "r²SCAN+rVV10", "program": "dft", "known_error": "In our tests on 74 crystals, 83 quadrupole couplings of various elements lay typically 10% from the measured ones, and within 25% four times in five, though small ones can be far off."}, "notes": ["The gradients are for atoms at rest. Vzz is the tensor's principal value of largest size. A coupling is the size of eQVzz/h, for the isotope's tabulated quadrupole moment Q (Stone, IAEA, INDC(NDS)-0833, 2021). A site's number counts its element's sites in the structure's order.", "Spin–orbit coupling is left out, which can move the gradients at and beside Te. In our tests it moved some heavy elements' by next to nothing, and Bi's in Bi₂Se₃ by over half.", "The remaining notes are on the crystal's structure and ground state.", "The ground state's band edges weren't searched for again with spin–orbit coupling, so its gap with that may be too wide. The ground state's two gaps alone don't show whether spin–orbit coupling has inverted the bands.", "With spin–orbit coupling a gap in r²SCAN+rVV10 is usually too narrow, unless the bands are inverted, so it needn't be nearer the real one than the gap without."], "caution": "The crystal's structure or ground state is in some doubt; see the notes after the results.", "values": {"sites": {"Zr": {"Vzz_1e21_V_per_m2": -3.48, "asymmetry": 0.41, "isotope": "91Zr", "quadrupole_coupling_size_MHz": 14.8, "highest_NQR_line_MHz": 4.31}, "Ge": {"Vzz_1e21_V_per_m2": -2.51, "asymmetry": 0.75, "Vzz_axis": "at 47° to its shortest bond (to Te)", "isotope": "73Ge", "quadrupole_coupling_size_MHz": 11.9, "highest_NQR_line_MHz": 1.89}, "Te1": {"Vzz_1e21_V_per_m2": -3.85, "asymmetry": 0.15}, "Te2": {"Vzz_1e21_V_per_m2": 28.0, "asymmetry": 0.01}, "Te3": {"Vzz_1e21_V_per_m2": -28.1, "asymmetry": 0.45}}}, "structure": {"cell": {"a": 10.487, "b": 4.021, "c": 15.074}, "sites": [["Zr", "4c", 0.1566, 0.25, 0.0412], ["Ge", "4c", 0.0692, 0.25, 0.6393], ["Te", "4c", 0.0077, 0.25, 0.8802], ["Te", "4c", 0.1697, 0.25, 0.4696], ["Te", "4c", 0.2842, 0.25, 0.2113]], "relaxed_in": "r²SCAN+rVV10", "starting_structure": "a calculated one from the Alexandria database"}, "ground_state": {"method": "r²SCAN+rVV10", "program": "dft", "energy_above_hull_meV_per_atom": 57, "magnetic_order": "none"}, "notes_on_the_results": {"notes": ["By Löwdin's projections, Ge's p orbital along the axis of Vzz holds 0.77 electrons, and the two across it 0.70 each on average. These counts move charge from anions to cations, so they compare only between sites with like neighbours, and to about 0.03 electron. In our tests an imbalance of under 0.2 electron followed the gradient poorly.", "The remaining notes are on the crystal's structure and ground state.", "In r²SCAN+rVV10, a gap as narrow as this crystal's is often half the real one, or less."]}, "run_times": {"this_property": ["r²SCAN+rVV10 single point with electric field gradients (20 atoms, 60 k-points): 17 s on 16 vCPUs (AMD EPYC).", "r²SCAN+rVV10 single point (20 atoms, 60 k-points): 27 s on 16 vCPUs (AMD EPYC).", "Together these used 12 vCPU-minutes."]}}